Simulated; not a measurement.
{"formula": "HfO2", "space_group": "Fm-3m", "property": "vacancy", "of": {"defect": "O vacancy", "charge": 0}, "method": {"name": "r²SCAN supercell, relaxed in a fixed cell", "program": "dft", "known_error": "In 25 pure metals the vacancy's energy was 0.3 eV from the measured one on average and up to 1.1 eV off, and O's in twelve oxides 0.8 eV and up to 1.9; no alloy or metallic compound was checked, and of magnetic compounds only two oxides, whose O vacancies were 0.3 and 0.9 eV too high."}, "notes": ["It is in a supercell of 81 atoms that repeats every 10.7 Å.", "In the compound the chemical potential of O is at most its element's, and wherever it is lower, the vacancy costs less by as much.", "Only the neutral defect was calculated, though in a crystal with a gap a charged one may cost less.", "The values leave out spin–orbit coupling.", "The remaining notes are on the crystal's structure and ground state.", "The gap in r²SCAN is typically 20 to 30% too narrow, by our tests."], "caution": "Some of these results are doubtful; see the notes after them.", "values": {"formation_energy_with_its_atom_put_in_its_element_eV": 6.44, "the_same_with_no_atom_moved_eV": 6.61, "element_as": "O₂ molecules", "change_of_net_moment_muB": 0.0}, "structure": {"cell": {"a": 5.058}, "sites": [["Hf", "4a", 0, 0, 0], ["O", "8c", 0.25, 0.25, 0.25]], "relaxed_in": "r²SCAN", "starting_structure": "a calculated one from the Materials Project"}, "ground_state": {"method": "r²SCAN", "program": "dft", "energy_above_hull_meV_per_atom": 81, "magnetic_order": "none"}, "notes_on_the_results": {"notes": ["Another defect let the crystal relax to a form that is 6 meV per atom lower, so the crystal is unstable at 0 K, and these numbers are for the undistorted form.", "Relaxing moves the nearest atoms: 4 Hf by 0.04 Å inwards; 6 O by 0.07 Å inwards.", "The crystal's gap in r²SCAN is 4.30 eV, and the vacancy leaves 2.0 electrons in it, about 2.7 eV above the valence band.", "A learned potential (PET-OMat) gave DFT its first guess, and found no other low minimum by pushing the atoms around this vacancy. DFT also started from the undistorted crystal, and that gave the form that counts. Also relaxed: the same site from its first guess, 1.09 eV higher (its largest move is O's 0.30 Å and its highest filled level lies about 4.5 eV above the valence band).", "The remaining notes are on the crystal's structure and ground state.", "The crystal lies 81 meV per atom above another structure of this formula, a measured one (COD 1528988) in space group P2_1/c."]}, "run_times": {"this_property": ["The learned potential PET-OMat, relaxations of a supercell with a vacancy (80 atoms, 1 defect position): 47 s on 16 vCPUs (AMD EPYC).", "r²SCAN relaxation in a fixed cell, 2 runs (80 atoms, 2×2×2 k-mesh): 16 s (4 steps) and 32 s (6 steps) on 16 vCPUs (Intel Xeon).", "r²SCAN relaxation in a fixed cell (81 atoms, 2×2×2 k-mesh, 4 steps): 3 s on one H100 GPU.", "r²SCAN single point, 4 runs (80 atoms, 2×2×2 k-mesh, spin-polarised): 17 to 35 s each on 16 vCPUs, summing to 1.8 min.", "r²SCAN single point, 3 runs: from 2 s (3 atoms, 432 k-points) to 47 s (80 atoms, 16 k-points) on 4 vCPUs, summing to 89 s.", "Together these used 60 vCPU-minutes and 3 s of an H100.", "Its runs, timed or not, include those on the perfect crystal, but not any shared ones behind its element's energy."]}}